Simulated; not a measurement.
{"formula": "Ti6C2N", "space_group": "P4_2/mnm", "property": "orbital make-up of the electronic states", "method": {"name": "r²SCAN, with Löwdin's projections of the states", "program": "our DFT code", "known_error": "In our tests on 61 crystals, our DFT code and VASP agreed within 0.05 eV on a centre and 1 point on a share nine times in ten, but another choice of orbitals often changes a share by 10 to 60% of itself, and typically moves a centre by 0.1 eV, or by 0.3 for an early metal's d and 0.7 for a metal's p."}, "notes": ["Our DFT code projects the states on free atoms' orbitals, made orthogonal by Löwdin's method, and our own script averages over energy, so counts and shares are approximate.", "A shell's centre is the mean energy of the middle 80% of its filled states, over all its element's atoms, and its marks are the means around their 10% and 90% points. Its count includes its share of the bonds, so a formally empty shell has one too.", "What a shell has below the lowest energy that is counted, as in the 2s bands of N, O and F, is left out, so its count can be short.", "Energies are from the Fermi level, and states are counted down to −12 eV. A shell may have gaps between its marks, so its centre is a mean and needn't be a level. Weight in a distant band can pull a mark far out, and the centre too.", "Densities of states are of both spins, and are converged to about 5%, except beside narrow peaks and in dips. Those at the Fermi level are averaged over about 0.1 eV, so beside a steep edge they take in its tail.", "The rest of the states lies in shells that aren't named, such as most elements' outer s, or in no orbital, as between the atoms. Most metals' empty p shells aren't projected on, so their neighbours' counts and shares take in part of that weight."], "structure": {"cell": {"a": 4.986, "c": 9.289}, "sites": [["Ti", "4f", 0.297, 0.297, 0], ["Ti", "8j", 0.2985, 0.2985, 0.3361], ["C", "4e", 0, 0, 0.3322], ["N", "2a", 0, 0, 0]], "relaxed_in": "r²SCAN", "starting_structure": "a calculated one from the Alexandria database"}, "values": {"filled_shells": {"Ti 3d": {"electrons_per_atom": 2.8, "centre_eV": -1.88, "lower_mark_eV": -5.6, "upper_mark_eV": -0.3}, "C 2p": {"electrons_per_atom": 3.4, "centre_eV": -3.41, "lower_mark_eV": -4.8, "upper_mark_eV": -2.3}, "N 2p": {"electrons_per_atom": 4.2, "centre_eV": -5.13, "lower_mark_eV": -5.7, "upper_mark_eV": -3.4}}, "states_at_the_fermi_level_per_eV_per_atom": 0.57, "mean_states_per_eV_per_atom_in_ranges_from_the_fermi_level": {"−1.5 to 0 eV": 0.86, "−0.3 to 0 eV": 0.64, "0 to 0.3 eV": 0.51, "0 to 1.5 eV": 0.6}, "shares_at_the_fermi_level_percent": {"Ti 3d": 91, "C 2p": 2, "N 2p": 1, "the rest": 6}, "states_at_the_fermi_level_per_eV_per_atom_of_its_element": {"Ti 3d": 0.78, "C 2p": 0.059, "N 2p": 0.037}}, "ground_state": {"method": "r²SCAN", "program": "our DFT code", "energy_above_hull_meV_per_atom": 4, "magnetic_order": "none"}, "notes_on_the_results": {"notes": ["Within 1.5 eV of the Fermi level the density of states, per eV and atom and averaged over about 0.1 eV, is highest (1.52) at −0.85 eV. It stays above half of that from −1.28 to −0.63 eV. Within 1.5 eV of the Fermi level it is lowest (0.28) at the lower end of that range."]}, "run_times": {"this_property": ["Our DFT code, r²SCAN single point with density of states (18 atoms, 196 k-points, 1,183-point k-mesh for the density of states): 17 s on 16 vCPUs (AMD EPYC)."]}}